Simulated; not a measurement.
{"formula": "Ca4FeSn8", "space_group": "Pmm2", "property": "orbital make-up of the electronic states", "method": {"name": "r²SCAN, with Löwdin's projections of the states", "program": "our DFT code", "known_error": "In our tests on 61 crystals, our DFT code and VASP agreed within 0.05 eV on a centre and 1 point on a share nine times in ten, but another choice of orbitals often changes a share by 10 to 60% of itself, and typically moves a centre by 0.1 eV, or by 0.3 for an early metal's d and 0.7 for a metal's p."}, "notes": ["Our DFT code projects the states on free atoms' orbitals, made orthogonal by Löwdin's method, and our own script averages over energy, so counts and shares are approximate.", "A shell's centre is the mean energy of the middle 80% of its filled states, over all its element's atoms, and its marks are the means around their 10% and 90% points. Its count includes its share of the bonds, so a formally empty shell has one too.", "Energies are from the Fermi level, and states are counted down to −12 eV, or −17 for Sn 5s and Sn 5p. A shell may have gaps between its marks, so its centre is a mean and needn't be a level. Weight in a distant band can pull a mark far out, and the centre too.", "Densities of states are of both spins, and are converged to about 5%, except beside narrow peaks and in dips. Those at the Fermi level are averaged over about 0.1 eV, so beside a steep edge they take in its tail.", "The rest of the states lies in shells that aren't named, such as most elements' outer s, or in no orbital, as between the atoms. Most metals' empty p shells aren't projected on, so their neighbours' counts and shares take in part of that weight.", "The empty d shell of Ca is projected on for the shares, and not for the counts.", "The d shell of Ca is wide enough to take in part of the neighbours' states, so its weight at the Fermi level can be too high.", "These states are calculated without spin–orbit coupling, which would split Sn 5p.", "The remaining notes are on the crystal's structure and ground state.", "r²SCAN puts the magnetic metals Cr, Fe and Co too low in energy beside many of their compounds, so one that has been made can seem unstable, most of all where that element is among its competing phases.", "r²SCAN can give a metal moments that are too large, or that the real one lacks, and can choose the wrong order."], "structure": {"cell": {"a": 4.516, "b": 4.67, "c": 16.394}, "sites": [["Ca", "1a", 0, 0, 0], ["Ca", "1b", 0, 0.5, 0.4881], ["Ca", "1c", 0.5, 0, 0.1851], ["Ca", "1d", 0.5, 0.5, 0.6933], ["Fe", "1a", 0, 0, 0.7904], ["Sn", "1a", 0, 0, 0.3402], ["Sn", "1a", 0, 0, 0.6345], ["Sn", "1b", 0, 0.5, 0.1568], ["Sn", "1b", 0, 0.5, 0.8603], ["Sn", "1c", 0.5, 0, 0.5173], ["Sn", "1c", 0.5, 0, 0.8578], ["Sn", "1d", 0.5, 0.5, 0.0306], ["Sn", "1d", 0.5, 0.5, 0.3305]], "relaxed_in": "r²SCAN", "starting_structure": "a calculated one from the Alexandria database"}, "values": {"filled_shells": {"Fe 3d": {"electrons_per_atom": 6.8, "centre_eV": -2.68, "lower_mark_eV": -4.0, "upper_mark_eV": -0.7}, "Sn 5s": {"electrons_per_atom": 1.6, "centre_eV": -7.07, "lower_mark_eV": -9.3, "upper_mark_eV": -2.9}, "Sn 5p": {"electrons_per_atom": 3.0, "centre_eV": -2.37, "lower_mark_eV": -6.3, "upper_mark_eV": -0.5}}, "states_at_the_fermi_level_per_eV_per_atom": 0.55, "mean_states_per_eV_per_atom_in_ranges_from_the_fermi_level": {"−1.5 to 0 eV": 0.6, "−0.3 to 0 eV": 0.51, "0 to 0.3 eV": 0.47, "0 to 1.5 eV": 0.49}, "shares_at_the_fermi_level_percent": {"Sn 5p": 52, "Ca 3d": 23, "Fe 3d": 14, "Sn 5s": 6, "the rest": 5}, "states_at_the_fermi_level_per_eV_per_atom_of_its_element": {"Ca 3d": 0.42, "Fe 3d": 0.98, "Sn 5s": 0.055, "Sn 5p": 0.47}}, "ground_state": {"method": "r²SCAN", "program": "our DFT code", "energy_above_hull_meV_per_atom": 134, "magnetic_order": "antiferromagnetic"}, "notes_on_the_results": {"notes": ["Within 1.5 eV of the Fermi level the density of states, per eV and atom and averaged over about 0.1 eV, is highest (0.73) at +0.65 eV. Within 1.5 eV of the Fermi level it is lowest (0.37) at +1.15 eV."]}, "run_times": {"this_property": ["Our DFT code, r²SCAN single point with density of states, 2 runs (26 atoms, 6×6×6 k-mesh, 11×11×11 k-mesh for the density of states, spin-polarised): 16 to 18 min each on 16 vCPUs (Intel Xeon).", "Of these, the runs added for the analysis of the shells (methods run: r²SCAN) used 4.8 vCPU-hours.", "Of these, the runs added for the analysis of the Fermi level (methods run: r²SCAN) used 4.3 vCPU-hours.", "A calculation may also rest on runs that weren't added for it."]}}